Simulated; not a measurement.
{"formula": "MoRu2", "space_group": "C2/m", "property": "electric field gradients and quadrupole couplings", "method": {"name": "r²SCAN", "program": "dft", "known_error": "In our tests on 74 crystals, 83 quadrupole couplings of various elements lay typically 10% from the measured ones, and within 25% four times in five, though small ones can be far off."}, "notes": ["The gradients are for atoms at rest. Vzz is the tensor's principal value of largest size. A coupling is the size of eQVzz/h, for the isotope's tabulated quadrupole moment Q (Stone, IAEA, INDC(NDS)-0833, 2021). A site's number counts its element's sites in the structure's order."], "caution": "Some of these results are doubtful; see the notes after them.", "structure": {"cell": {"a": 9.966, "b": 2.728, "c": 6.459, "beta": 104.04}, "sites": [["Mo", "4i", 0.0326, 0, 0.2999], ["Ru", "4i", 0.3037, 0, 0.3636], ["Ru", "4i", 0.3572, 0, 0.975]], "relaxed_in": "r²SCAN", "starting_structure": "a calculated one from the Alexandria database"}, "values": {"sites": {"Mo": {"Vzz_1e21_V_per_m2": 1.59, "asymmetry": 0.51, "Vzz_axis": "along b (towards a neighbouring Mo)", "isotope": "95Mo", "quadrupole_coupling_size_MHz": 0.846, "highest_NQR_line_MHz": 0.243}, "Ru1": {"Vzz_1e21_V_per_m2": -2.04, "asymmetry": 0.15, "isotope": "101Ru", "quadrupole_coupling_size_MHz": 22.7, "highest_NQR_line_MHz": 6.77}, "Ru2": {"Vzz_1e21_V_per_m2": -1.57, "asymmetry": 0.99, "isotope": "101Ru", "quadrupole_coupling_size_MHz": 17.4, "highest_NQR_line_MHz": 4.62}}}, "ground_state": {"method": "r²SCAN", "program": "dft", "energy_above_hull_meV_per_atom": 53, "magnetic_order": "none"}, "notes_on_the_results": {"notes": ["By Löwdin's projections, Mo's d orbitals hold 5.20 electrons, and dxy + dx²−y² − (dxz + dyz)/2 − dz² is −0.08, with z along the axis of Vzz. These counts move charge from anions to cations, so they compare only between sites with like neighbours, and to about 0.03 electron. A positive imbalance makes Vzz more positive, but uneven p orbitals, which aren't counted, often outweigh it.", "At Ru1 and Ru2, a coarser mesh of k-points may change the gradient by up to a quarter, or by 0.04 × 10²¹ V/m² where it is small.", "Where the asymmetry is near 1, Vzz's sign and axis say little."]}, "run_times": {"this_property": ["r²SCAN single point with electric field gradients, 2 runs (6 atoms): 14 s (2,400 k-points) and 34 s (5,400 k-points) on 16 vCPUs.", "r²SCAN single point (6 atoms, 1,120 k-points): 16 s on 4 vCPUs (AMD EPYC).", "Together these used 14 vCPU-minutes."]}}